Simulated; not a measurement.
{"subject": "a clean grain boundary", "material": "HfO2 (monoclinic)", "boundary": "(-103) twin boundary", "method": "Plane-wave PAW DFT in our DFT code, at 0 K, without vibrations or spin–orbit coupling. The cell is a periodic bicrystal of 234 atoms, with two equivalent boundaries about 18 Å apart. r²SCAN relaxed its atoms (to 0.01 eV/Å, from a shaken start in place of the program's test for saddles) and its third vector, with the other two held at r²SCAN's bulk lattice. The boundary's energy is the bicrystal's excess over the perfect crystal, on the same k-points in the plane. The work of separation is the energy to part one boundary into two faces in the same repeat, so it has no plastic work and no larger reconstruction. The faces are as the cut leaves them, and may keep part of the boundary. r²SCAN relaxed the faces on a coarser mesh, and their energy is on the bicrystal's. The values in HSE06 and PBEsol are single points on r²SCAN's structures, scaled evenly to each method's own bulk volume. The bicrystal's mesh has 6 k-points (4 in HSE06), a Gaussian smearing of 0.01 eV is extrapolated to none, and the smooth cutoff's middle is 540 eV in r²SCAN, 510 eV in HSE06 and 510 eV in PBEsol. The search for lower electronic states was on for these energies.", "search": "Potentials only proposed the structures. 5,768 trials, many with annealing, varied the grains' slide and the boundary's number of atoms, in one coincidence cell alone, at the crystal's own composition. Most ran on the learned potential NEP89, and the learned potential PET-MAD ranked the best. The first two searches, which were independent, did not end on the same energy. r²SCAN relaxed 3 candidates, and this is the lowest that ended soundly, or the simplest within 0.003 J/m² plus 0.7% of it. The cut is the weakest that the potential found among 82 flat and wavy ones, with the two weakest compared in r²SCAN.", "lab_check": "Too few measurements could be compared to pass or fail our energies of oxides' boundaries. The mean error of r²SCAN was 0.83 J/m² for 2 loosely measured polycrystals, MgO and Al₂O₃ (45% of their size). Two or three ordered boundaries stood for each.", "our_tests": "These are of samples from all our crystals. Of 62 boundaries searched again, about three times as long and from other seeds, 4 fell by 3 to 5% in energy and no other by over 1%. In 30, grains 1.7 times as thick changed the energy by 1.3% on average (at most 6.5%), and the excess volume by 0.03 Å (10% of its mean). Relaxing 13 again, with no symmetry and the program's own tolerances and test for saddles, left 12 within 0.5%, while one grain of the other transformed. On six, VASP's r²SCAN was within 3% of our DFT code's in the work of separation, and in the energy within 4%, or 0.003 J/m² for a twin of 0.02.", "doubts": ["Its work of separation is an upper bound, as a larger repeat or a further search may find a weaker cut.", "Some of these results are doubtful; see the notes after them."], "geometry": {"relation": "The upper grain is the lower one turned by 180° about the boundary's normal.", "disorientation_deg": 180, "lower_grain's_directions": {"x": "[010]", "y": "[-30-1]"}, "r²SCAN_lattice_constants_A": [5.113, 5.182, 5.295], "r²SCAN_beta_deg": 99.5, "space_group": "P2₁/c", "in_series": ["twins by 180° about the boundary's normal"]}, "boundary_energy_J_m2": {"r²SCAN": 1.558, "HSE06": 1.495, "PBEsol": 1.512}, "work_of_separation_J_m2": {"r²SCAN": 2.3, "HSE06": 2.09, "PBEsol": 2.1}, "agreement": "The methods agree on the sign of the boundary's energy, and span 4% of r²SCAN's value. The methods agree on the sign of the work of separation, and span 9% of r²SCAN's value.", "r²SCAN_plain_faces": {"about": "r²SCAN relaxed the perfect crystal's slab, 14 Å thick or more and in its smallest repeat, at the flat cut on this plane that the potential found weakest. Where the grains' planes differ, it's the mean of their two slabs. Those faces may be polar, and then lie far above the reconstructed ones that a real crystal would have. The work to those faces is the work of that cleaving less the boundary's energy.", "work_of_cleaving_the_perfect_crystal_J_m2": 4.68, "work_of_separation_to_those_faces_J_m2": 3.12}, "r²SCAN_form": {"about": "A bond joins unlike atoms within 2.81 Å, so any between like atoms go uncounted. An atom is disturbed if its nearest shells, of twelve or more atoms, lie, as a root mean square, over a tenth of the shortest bond from their places in either grain. A hole's radius is the distance from its middle to the nearest nucleus. Counts are for one boundary.", "excess_volume_A3_per_A2": 0.63, "repeat_in_coincidence_cells": 1, "repeat's_area_A2": 79.7, "the_boundary's_plane_is": "no mirror or glide plane", "disturbed_atoms_per_nm2": 64.0, "net_bonds_missing_per_nm2": 8.8, "bonds_cut_in_separation_per_nm2": 16.3, "shortest_distances_A": {"bicrystal": {"Hf–Hf": 3.11, "Hf–O": 1.99, "O–O": 2.5}, "bulk": {"Hf–Hf": 3.31, "Hf–O": 2.04, "O–O": 2.53}}, "roomiest_hole's_radius_A": {"bicrystal": 2.64, "bulk": 2.03}}, "r²SCAN_sites": {"about": "The 12 most disturbed of the boundary's unlike sites, and then the bulk's. The bulk's charges and moments are each element's mean.", "columns": ["element", "height_over_the_boundary_A", "in_each_repeat", "bonds", "shortest_bond_A", "mean_bond_A", "voronoi_volume_A3", "bader_charge_e"], "rows": [["Hf", 0.05, 1, 5, 1.99, 2.08, 11.3, 2.66], ["O", 0.05, 1, 3, 2.04, 2.1, 17.7, -1.35], ["Hf", 1.53, 1, 6, 2.0, 2.06, 9.5, 2.68], ["O", 0.28, 1, 4, 2.12, 2.3, 13.6, -1.4], ["Hf", -1.57, 1, 6, 1.99, 2.06, 9.6, 2.69], ["O", 0.16, 1, 3, 1.99, 2.14, 15.9, -1.35], ["O", -0.09, 1, 3, 2.0, 2.07, 15.2, -1.32], ["O", 1.87, 1, 3, 2.02, 2.09, 14.3, -1.32], ["O", -1.7, 1, 3, 2.02, 2.13, 14.8, -1.34], ["O", -0.11, 1, 3, 2.09, 2.13, 14.9, -1.36], ["O", -0.43, 1, 3, 2.05, 2.16, 14.3, -1.37], ["Hf", 1.88, 1, 6, 2.02, 2.11, 10.1, 2.71], ["Hf", "bulk", null, 7, 2.04, 2.15, 9.2, 2.73], ["O", "bulk", null, 4, 2.14, 2.2, 12.2, -1.36], ["O", "bulk", null, 3, 2.04, 2.08, 13.2, -1.36]]}, "band_edges_eV": {"about": "The bicrystal's levels are of its sampled k-points alone, which can miss their extremes by tenths of an eV, and a level within about 0.05 eV of an edge can't be told from it. The grains' edges are the perfect crystal's, aligned by the potentials at the atoms in their middles, and where the grains differ, the edge nearer to midgap is taken, and their offset alone narrows the cell's gap. A level beyond its edge, or a gap wider than the crystal's, comes from that sampling or the thin grains, and means only that no level was found in the gap there.", "r²SCAN": {"gap": 4.23, "the_perfect_crystal's_gap": 4.59, "highest_filled_level_over_the_valence_edge": 0.17, "lowest_empty_level_over_the_conduction_edge": -0.14, "upper_grain's_edges_over_the_lower's": -0.04}, "HSE06": {"gap": 5.31, "the_perfect_crystal's_gap": 5.71, "highest_filled_level_over_the_valence_edge": 0.18, "lowest_empty_level_over_the_conduction_edge": -0.17, "upper_grain's_edges_over_the_lower's": -0.05}, "PBEsol": {"gap": 3.73, "the_perfect_crystal's_gap": 3.97, "highest_filled_level_over_the_valence_edge": 0.16, "lowest_empty_level_over_the_conduction_edge": -0.05, "upper_grain's_edges_over_the_lower's": -0.03}}, "r²SCAN_other_forms": [{"repeat_in_coincidence_cells": 1, "boundary_energy_J_m2": 1.565, "excess_volume_A3_per_A2": 0.56}, {"repeat_in_coincidence_cells": 1, "boundary_energy_J_m2": 1.573, "excess_volume_A3_per_A2": 0.55}], "r²SCAN_structure": {"about": "The relaxed bicrystal, in Cartesian Å. One boundary lies at z = 17.56, and the other at about 1.", "cell": [[5.182, 0.0, 0.0], [0.0, 15.383, 0.0], [-0.072, -5.766, 35.117]], "atoms": ["O 1.14 2.24 0.48", "O 4.04 3.58 0.60", "O 2.49 6.32 0.71", "Hf 2.19 4.30 0.71", "Hf 5.09 13.19 0.78", "O 3.50 8.84 0.85", "O 1.28 14.77 0.87", "Hf 2.40 10.66 0.87", "O 3.62 1.08 1.19", "O 1.19 11.89 2.14", "O 1.45 9.30 2.19", "O 3.75 13.72 2.25", "Hf 2.72 7.63 2.33", "O 3.79 11.16 2.34", "Hf 4.96 2.40 2.35", "O 1.24 3.99 2.46", "Hf 2.50 -0.04 2.50", "O 3.77 6.06 3.22", "O 1.28 6.56 3.29", "O 4.16 8.56 3.34", "Hf 0.15 10.22 3.40", "O 1.14 1.25 3.45", "O 3.63 3.23 3.65", "Hf 2.81 12.37 3.71", "O 1.60 14.07 3.85", "O 3.84 0.66 3.95", "Hf 2.33 4.96 4.12", "Hf 4.95 7.09 4.60", "O 1.30 11.35 4.79", "O 4.19 13.32 4.88", "O 0.91 8.85 4.90", "O 3.82 10.85 4.94", "Hf 0.18 -0.40 4.99", "Hf 2.84 1.91 5.29", "O 1.57 3.49 5.42", "O 3.89 5.46 5.71", "O 1.25 5.98 5.74", "O 3.47 7.99 5.76", "Hf 2.37 9.68 5.99", "O 1.36 0.78 6.31", "Hf 4.96 11.96 6.34", "O 4.21 2.73 6.48", "O 0.94 13.67 6.52", "O 3.88 0.22 6.59", "Hf 0.22 4.41 6.77", "Hf 2.81 6.64 7.19", "O 1.27 10.87 7.42", "O 3.93 10.35 7.50", "O 3.54 12.85 7.50", "O 1.71 8.36 7.52", "Hf 2.38 -0.86 7.64", "Hf 4.96 1.36 8.00", "O 0.99 3.01 8.15", "O 4.32 7.50 8.25", "O 1.34 5.52 8.27", "O 3.87 4.99 8.30", "Hf 0.20 9.22 8.57", "Hf 2.80 11.47 8.94", "O 1.27 0.28 9.05", "O 3.56 2.22 9.15", "O 1.62 13.16 9.16", "O 3.92 -0.28 9.27", "Hf 2.38 3.91 9.38", "Hf 4.98 6.16 9.75", "O 1.31 10.39 10.02", "O 3.85 9.87 10.05", "O 0.86 7.88 10.07", "O 4.19 12.37 10.16", "Hf 0.22 -1.36 10.32", "Hf 2.81 0.86 10.68", "O 3.47 7.02 10.79", "O 1.64 2.53 10.82", "O 1.26 5.03 10.82", "O 3.91 4.52 10.90", "Hf 2.37 8.75 11.13", "Hf 4.96 10.97 11.55", "O 1.30 -0.22 11.73", "O 4.24 1.72 11.80", "O 0.97 12.65 11.84", "Hf 0.22 3.42 11.98", "O 3.82 -0.78 12.01", "Hf 2.81 5.70 12.33", "O 1.71 7.39 12.56", "O 3.93 9.40 12.58", "O 1.30 9.92 12.61", "O 3.62 11.89 12.90", "Hf 2.34 -1.91 13.03", "Hf 5.00 0.40 13.33", "O 1.36 4.54 13.38", "O 4.27 6.53 13.42", "O 0.99 2.06 13.44", "O 3.88 4.03 13.52", "Hf 0.23 8.29 13.71", "Hf 2.85 10.43 14.20", "O 1.34 -0.66 14.37", "O 3.58 1.32 14.47", "Hf 2.38 3.01 14.61", "O 1.55 12.15 14.67", "O 4.04 -1.25 14.87", "Hf 5.03 5.17 14.92", "O 1.03 6.82 14.97", "O 3.91 8.82 15.03", "O 1.41 9.33 15.10", "Hf 2.68 0.04 15.82", "O 3.95 11.39 15.86", "Hf 0.23 -2.40 15.97", "O 1.40 4.22 15.98", "Hf 2.46 7.75 15.99", "O 1.43 1.67 16.07", "O 3.73 6.08 16.13", "O 4.00 3.49 16.18", "O 1.57 -1.08 17.13", "O 3.90 0.61 17.45", "Hf 2.79 4.72 17.45", "O 1.68 6.55 17.47", "Hf 0.09 2.19 17.54", "Hf 2.99 11.08 17.61", "O 2.70 9.06 17.61", "O 1.14 11.80 17.72", "O 4.04 -2.24 17.84", "O 1.21 3.77 18.76", "O 3.85 3.27 18.77", "O 1.44 1.18 18.77", "Hf 2.73 -0.48 18.91", "O 3.60 5.83 19.00", "Hf 2.36 7.51 19.09", "O 3.88 10.99 19.43", "Hf 0.07 -2.91 19.44", "O 0.95 6.43 20.03", "Hf 4.95 4.79 20.06", "O 1.29 8.96 20.08", "O 3.82 8.42 20.16", "Hf 2.32 2.55 20.19", "O 3.54 0.85 20.29", "O 1.21 -1.20 20.31", "O 3.83 -1.66 20.43", "O 1.53 11.65 20.61", "Hf 2.78 9.97 21.05", "O 0.92 1.61 21.38", "O 3.81 3.57 21.40", "Hf 0.17 7.83 21.41", "O 1.31 4.10 21.49", "Hf 4.92 -0.04 21.57", "O 4.27 6.05 21.66", "Hf 2.33 -2.32 21.96", "O 3.59 11.46 22.28", "O 1.69 6.94 22.52", "O 1.28 9.44 22.58", "O 3.92 8.94 22.61", "Hf 2.76 5.21 22.66", "Hf 0.17 2.97 22.90", "O 4.19 1.27 23.05", "O 1.29 -0.69 23.05", "O 3.83 -1.21 23.05", "O 0.95 -3.20 23.21", "Hf 4.95 10.52 23.61", "O 1.62 2.08 24.01", "Hf 2.35 8.26 24.01", "O 3.89 4.04 24.04", "O 1.21 4.59 24.14", "Hf 2.77 0.40 24.23", "O 3.45 6.54 24.25", "Hf 0.19 -1.82 24.61", "O 4.21 -3.49 24.99", "O 0.86 7.40 25.08", "O 3.81 9.39 25.13", "O 1.27 9.90 25.14", "Hf 4.94 5.68 25.27", "Hf 2.34 3.45 25.54", "O 3.86 -0.75 25.69", "O 1.22 -0.23 25.71", "O 3.47 1.74 25.73", "O 1.62 -2.73 25.81", "Hf 2.78 10.99 26.20", "Hf 0.17 8.74 26.59", "O 0.86 2.58 26.61", "O 3.81 4.53 26.67", "O 1.30 5.08 26.77", "O 4.25 7.03 26.83", "Hf 4.94 0.87 26.85", "Hf 2.33 -1.37 27.24", "O 3.49 -3.04 27.62", "O 1.64 7.88 27.71", "O 3.89 9.85 27.72", "O 1.24 10.37 27.75", "Hf 2.77 6.17 27.90", "Hf 0.17 3.94 28.16", "O 3.84 -0.28 28.29", "O 1.30 0.22 28.31", "O 4.25 2.21 28.35", "O 0.90 -2.28 28.45", "Hf 4.92 -3.94 28.83", "O 1.66 3.08 29.19", "Hf 2.34 9.22 29.21", "O 3.90 5.03 29.30", "O 1.22 5.58 29.39", "O 3.49 7.53 29.43", "Hf 2.76 1.36 29.43", "Hf 0.16 -0.91 29.83", "O 4.16 -2.57 30.22", "O 1.28 -4.55 30.38", "O 3.82 10.31 30.39", "O 0.92 8.35 30.39", "Hf 4.93 6.65 30.54", "Hf 2.35 4.40 30.78", "O 1.19 0.67 30.83", "O 3.83 0.17 30.86", "O 3.42 2.68 30.92", "O 1.52 -1.85 31.16", "Hf 2.78 -3.45 31.47", "O 0.84 3.57 31.77", "Hf 0.19 9.66 31.87", "O 3.79 5.52 31.95", "Hf 4.94 1.78 32.02", "O 1.30 6.05 32.04", "O 4.19 8.01 32.05", "Hf 2.33 -0.35 32.39", "O 3.58 -2.03 32.83", "O 1.28 -4.10 33.01", "O 3.90 -4.57 33.12", "O 1.57 8.77 33.15", "Hf 2.79 7.06 33.25", "O 1.29 1.20 33.27", "O 3.82 0.66 33.35", "Hf 0.16 4.83 33.37", "O 4.16 3.18 33.40", "Hf 5.04 -2.86 34.00", "O 1.23 -1.37 34.01", "Hf 2.75 2.10 34.35", "O 1.51 3.79 34.43", "Hf 2.38 -5.28 34.52", "O 3.67 8.43 34.66", "O 1.26 6.35 34.66", "O 3.89 5.85 34.68"]}, "notes_on_the_results": {"doubts": ["Few or none of the search's random starts led straight to this form, so a lower one may well exist.", "The grains are distorted even in their middles (an atom's neighbours lie up to 0.24 Å from their places), so the two boundaries interact. ", "Its other forms may differ from it only in their grains' thickness."]}, "run_times": ["search for the boundary's low forms, on the learned potential NEP89 (in LAMMPS) and the learned potential PET-MAD, 6 runs: 2,182 to 3,110 s each on 16 vCPUs (AMD EPYC, Intel Xeon).", "r²SCAN relaxation of the bulk, in our DFT code (12 atoms): 27 s on 16 vCPUs (AMD EPYC).", "r²SCAN relaxation of one form of the boundary, with single points of it and of the perfect crystal, in our DFT code, 2 runs (222 to 234 atoms): 472 to 668 s each on 32 vCPUs (AMD EPYC 9755, Intel Xeon).", "r²SCAN relaxation of one form of the boundary, with single points of it and of the perfect crystal, in our DFT code (210 atoms): 813 s on 16 vCPUs (AMD EPYC 9755).", "r²SCAN single points of the bicrystal and the perfect crystal, in our DFT code, 3 runs (210 to 234 atoms): 584 to 1,217 s each on 32 vCPUs (AMD EPYC 9755, Intel Xeon).", "search for the weakest cut, on the learned potential PET-MAD (234 atoms): 612 s on 16 vCPUs (AMD EPYC).", "r²SCAN relaxation and single point of the cleaved cell, in our DFT code, 2 runs (234 atoms): 846 to 1,729 s each on 32 vCPUs (AMD EPYC, Intel Xeon).", "HSE06 relaxation of the bulk, in our DFT code (12 atoms): 187 s on 16 vCPUs (AMD EPYC).", "HSE06 single points of the bicrystal and the perfect crystal, in our DFT code (234 atoms): 229 s on one H100.", "HSE06 single point of the cleaved cell, in our DFT code (234 atoms): 215 s on one H100.", "PBEsol relaxation of the bulk, in our DFT code (12 atoms): 27 s on 16 vCPUs (AMD EPYC).", "PBEsol single points of the bicrystal and the perfect crystal, in our DFT code (234 atoms): 237 s on 32 vCPUs (AMD EPYC).", "PBEsol single point of the cleaved cell, in our DFT code (234 atoms): 816 s on 32 vCPUs (Intel Xeon).", "search for the perfect crystal's weakest flat cut, on the learned potential PET-MAD (108 atoms): 484 s on 8 vCPUs (AMD EPYC).", "r²SCAN relaxation and single point of the cleaved cell, in our DFT code (108 atoms): 426 s on 16 vCPUs (Intel Xeon)."]}